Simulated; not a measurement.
{"formula": "TiNiCu", "space_group": "Pnma", "property": "plasma frequency and Fermi velocity", "method": {"name": "r²SCAN", "program": "The DFT code and BoltzTraP2 26.3.1", "known_error": "In our tests on 28 metals, its plasma frequencies missed the measured ones by 13% in the median and were mostly too high, most of all in the magnets Fe and FeSn, at 1.7 and 2.6 times the measured."}, "notes": ["BoltzTraP2 interpolated the bands from 240 irreducible k-points. The sums over the Fermi surface are at 300 K, without spin–orbit coupling. The plasma frequency is Drude's, unscreened. All electrons are taken to have one mean free path λ, which isn't calculated. Correlations that make electrons heavier are left out."], "values": {"plasma_frequency_eV": 3.81, "rms_fermi_velocity_1e5_m_per_s": 4.23, "resistivity_times_mean_free_path_1e-16_ohm_m2": 15.1, "lowest_plasma_frequency_eV": 3.16, "highest_plasma_frequency_eV": 4.16, "resistivity_times_mean_free_path_along_best_axis_1e-16_ohm_m2": 12.7, "resistivity_times_mean_free_path_along_worst_axis_1e-16_ohm_m2": 23.6}, "structure": {"cell": {"a": 6.22, "b": 3.102, "c": 7.847}, "sites": [["Ti", "4c", 0.1216, 0.25, 0.241], ["Ni", "4c", 0.1301, 0.25, 0.909], ["Cu", "4c", 0.1233, 0.25, 0.5756]], "relaxed_in": "r²SCAN", "starting_structure": "a calculated one from the Open Quantum Materials Database"}, "ground_state": {"method": "r²SCAN", "program": "dft", "energy_above_hull_meV_per_atom": 0, "magnetic_order": "none"}, "notes_on_the_results": {"notes": ["The plasma frequency is 4.16 eV along b, 4.02 along a and 3.16 along c, with a root mean square of 3.81. On their own k-mesh, these sums have 0.39 states per eV and atom at the Fermi level.", "The resistivity times λ is 12.7 × 10⁻¹⁶ Ω m² along b, 12.9 along a and 23.6 along c, with a harmonic mean of 15.1."]}, "run_times": {"this_property": ["r²SCAN single point with band energies, 3 runs (12 atoms, 300 k-points): from 10 s (bands at 105 k-points) to 22 s (bands at 240 k-points) on 16 vCPUs, summing to 52 s.", "BoltzTraP2, band interpolation and Boltzmann transport, 2 runs (12 atoms, 5 bands): 3 s (105 irreducible k-points) and 4 s (240 irreducible k-points) on 4 vCPUs (AMD EPYC).", "Together these used 14 vCPU-minutes."]}}